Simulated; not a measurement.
{"formula": "Ba2Mg16In", "space_group": "R3m", "property": "plasma frequency and Fermi velocity", "method": {"name": "r²SCAN", "program": "The DFT code and BoltzTraP2 26.3.1", "known_error": "In our tests on 28 metals, its plasma frequencies missed the measured ones by 13% in the median and were mostly too high, most of all in the magnets Fe and FeSn, at 1.7 and 2.6 times the measured."}, "notes": ["BoltzTraP2 interpolated the bands from 2891 irreducible k-points. The sums over the Fermi surface are at 300 K, without spin–orbit coupling. The plasma frequency is Drude's, unscreened. All electrons are taken to have one mean free path λ, which isn't calculated. Correlations that make electrons heavier are left out."], "values": {"plasma_frequency_eV": 2.87, "rms_fermi_velocity_1e5_m_per_s": 4.43, "resistivity_times_mean_free_path_1e-16_ohm_m2": 28.8, "lowest_plasma_frequency_eV": 2.81, "highest_plasma_frequency_eV": 2.99, "resistivity_times_mean_free_path_along_best_axis_1e-16_ohm_m2": 26.7, "resistivity_times_mean_free_path_along_worst_axis_1e-16_ohm_m2": 30.0}, "structure": {"cell": {"a": 10.581, "c": 15.53}, "sites": [["Ba", "3a", 0, 0, 0], ["Ba", "3a", 0, 0, 0.3282], ["Mg", "3a", 0, 0, 0.5725], ["Mg", "9b", 0.1666, 0.8334, 0.4975], ["Mg", "9b", 0.1672, 0.8328, 0.1521], ["Mg", "9b", 0.1665, 0.8335, 0.8424], ["Mg", "18c", 0, 0.2922, 0.6639], ["In", "3a", 0, 0, 0.7652]], "relaxed_in": "r²SCAN", "starting_structure": "a calculated one from the Alexandria database"}, "ground_state": {"method": "r²SCAN", "program": "dft", "energy_above_hull_meV_per_atom": 7, "magnetic_order": "none"}, "notes_on_the_results": {"notes": ["The plasma frequency is 2.81 eV in the ab plane and 2.99 along c, with a root mean square of 2.87. On their own k-mesh, these sums have 0.43 states per eV and atom at the Fermi level.", "The resistivity times λ is 30.0 × 10⁻¹⁶ Ω m² in the ab plane and 26.7 along c, with a harmonic mean of 28.8."]}, "run_times": {"this_property": ["r²SCAN single point with band energies, 12 runs (19 atoms, 108 k-points): from 14 s (bands at 26 k-points) to 3.1 min (bands at 1,445 k-points) on 16 vCPUs (AMD EPYC), summing to 16 min.", "BoltzTraP2, band interpolation and Boltzmann transport, 6 runs (19 atoms, 6 bands): from 3 s (26 irreducible k-points) to 91 s (2,891 irreducible k-points) on 4 vCPUs (AMD EPYC), summing to 1.9 min.", "Together these used 4.5 vCPU-hours."]}}